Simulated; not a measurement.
{"formula": "C10H12FeN6O2PdS4", "space_group": "P-1", "property": "effective masses", "method": {"name": "r²SCAN+rVV10 without spin–orbit coupling or phonons, as the bare bands' conductivity masses, averaged over each edge's carriers at 300 K", "program": "The DFT code and BoltzTraP2 26.3.1", "known_error": "We have no test on magnets, whose masses depend strongly on the functional."}, "notes": ["A carrier's mass is the harmonic mean over directions.", "The distance to the next band is the least at one k-point, among the states within 0.1 eV of the edge.", "The moments are held in their order, which a real crystal may have lost at 300 K. Another order, even of nearly the same energy, can halve or double a heavy mass.", "Values are capped at 50 mₑ. A heavier mass is only rough, and the interpolation's noise can make it far too light.", "The remaining notes are on the crystal's structure and ground state.", "Without a U, the gap in r²SCAN+rVV10 of a compound with moments on an open d shell can be several times too narrow.", "r²SCAN+rVV10 can choose the wrong magnetic order, or give one to a crystal that really has none."], "caution": "Some of these results are doubtful; see the notes after them.", "values": {"electron_mass_mₑ": 0.82, "electron_masses_by_direction_mₑ": {"at 8° from [1−10]": 0.43, "at 4° from c": 0.91, "at 13° from [110]": 4.5}, "electron_mass_within_layers_mₑ": 0.59, "electron_density_of_states_mass_mₑ": 1.0, "effective_density_of_conduction_states_at_300_K_per_cm3": 2.6e+19, "distance_to_the_next_conduction_band_of_its_spin_eV": 0.24, "hole_mass_mₑ": 1.0, "hole_masses_by_direction_mₑ": {"at 3° from [1−10]": 0.54, "at 4° from the normal to the ab plane": 0.88, "at 5° from [110]": "over 50"}, "hole_mass_within_layers_mₑ": 0.67, "hole_density_of_states_mass_mₑ": 2.5, "effective_density_of_valence_states_at_300_K_per_cm3": 1e+20, "distance_to_the_next_valence_band_of_its_spin_eV": 1.3}, "structure": {"cell": {"a": 7.306, "b": 7.803, "c": 8.214, "alpha": 90.89, "beta": 92.73, "gamma": 69.87}, "sites": [["Fe", "1a", 0, 0, 0], ["Pd", "1h", 0.5, 0.5, 0.5], ["C", "2i", 0.0147, 0.4263, 0.3509], ["C", "2i", 0.0167, 0.3245, 0.4888], ["C", "2i", 0.2853, 0.8932, 0.3241], ["C", "2i", 0.3004, 0.1841, 0.9176], ["C", "2i", 0.3597, 0.6885, 0.8396], ["O", "2i", 0.0967, 0.2095, 0.921], ["N", "2i", 0.0023, 0.3982, 0.6373], ["N", "2i", 0.1868, 0.9537, 0.2075], ["N", "2i", 0.2233, 0.8064, 0.884], ["H", "2i", 0.0267, 0.366, 0.2301], ["H", "2i", 0.0362, 0.2739, 0.8173], ["H", "2i", 0.0296, 0.1822, 0.4793], ["H", "2i", 0.3191, 0.314, 0.8929], ["H", "2i", 0.3664, 0.1345, 0.0369], ["H", "2i", 0.3701, 0.0851, 0.824], ["S", "2i", 0.4175, 0.8179, 0.4919], ["S", "2i", 0.4465, 0.4784, 0.2166]], "relaxed_in": "r²SCAN+rVV10", "starting_structure": "a measured one from the Crystallography Open Database"}, "ground_state": {"method": "r²SCAN+rVV10", "program": "dft", "energy_above_hull_meV_per_atom": 281, "magnetic_order": "antiferromagnetic"}, "notes_on_the_results": {"notes": ["Holes: 0.54 mₑ at 3° from [1−10], 0.88 at 4° from the normal to the ab plane and 190 at 5° from [110], with a harmonic mean of 1.00. Within the layers the mass runs from 0.54 mₑ at 3° from [1−10] to 0.88 at 3° from the normal to the ab plane, with a harmonic mean of 0.67. Their density-of-states mass, with all bands and valleys, is 2.55 mₑ. At the edge's own wavevector, the next band of its spin lies 1.43 eV lower. Among the states within 0.1 eV of the edge, that vertical distance falls to about 1.30 eV.", "The gap of these bands, 0.29 eV, is well under HSE06's, 1.39, but HSE06 can overstate the gaps of such compounds, so either may be the nearer.", "The real crystal may be a metal, without these band edges.", "The magnetic cell is twice as large as the crystal's primitive cell. That folds the bands, so the next band can be the same one, brought from another wavevector.", "The remaining notes are on the crystal's structure and ground state.", "Its volume ends 5% smaller than in the measured structure from which it began. The calculation leaves out thermal and zero-point expansion."]}, "run_times": {"this_property": ["r²SCAN+rVV10 single point with band energies, 5 runs (72 atoms, 60 k-points, spin-polarised): from 2.3 min (bands at 37 k-points) to 5.1 min (bands at 320 k-points) on 16 vCPUs (AMD EPYC), summing to 20 min.", "BoltzTraP2, band interpolation and Boltzmann transport (72 atoms, 6 bands, 551 irreducible k-points): 4 s on 4 vCPUs (AMD EPYC).", "Together these used 5.5 vCPU-hours."]}}